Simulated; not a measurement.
{"formula": "GaAl2N3", "space_group": "Cm", "property": "Raman spectrum", "method": {"name": "harmonic modes at Γ, from force constants, Born charges and Raman tensors by perturbation theory in r²SCAN, with Placzek's formula for a powder's areas at 532 nm and 300 K, off resonance", "program": "The DFT code, with our own scripts for the modes, their symmetries and their areas", "known_error": "In our tests on 40 insulators, half of 110 measured Raman lines were met within 1.4%, and nine in ten within 7%; the line of largest area was the one that is measured strongest in 8 of 10 crystals (whose spectra we took from memory), and no efficiency was set against a measured one."}, "notes": ["Strongest means of largest area. Widths aren't calculated, and a narrow line may stand taller.", "Only a few kinds of bond are examined in naming a mode's motion, so it may also stretch others.", "The remaining notes are on the crystal's structure and ground state.", "The gap in r²SCAN is typically 20 to 30% too narrow, by our tests."], "caution": "Some of these results are doubtful; see the notes after them.", "structure": {"cell": {"a": 11.475, "b": 3.131, "c": 7.414, "beta": 104.81}, "sites": [["Ga", "2a", 0, 0, 0], ["Ga", "2a", 0.3325, 0, 0.6641], ["Al", "2a", 0.0556, 0, 0.6086], ["Al", "2a", 0.3866, 0, 0.2773], ["Al", "2a", 0.6655, 0, 0.3325], ["Al", "2a", 0.7208, 0, 0.945], ["N", "2a", 0.1281, 0, 0.8691], ["N", "2a", 0.1785, 0, 0.4785], ["N", "2a", 0.4621, 0, 0.5367], ["N", "2a", 0.5144, 0, 0.1574], ["N", "2a", 0.7913, 0, 0.2067], ["N", "2a", 0.8451, 0, 0.8202]], "relaxed_in": "r²SCAN", "starting_structure": "a calculated one from the Materials Project"}, "values": {"lines_allowed_by_symmetry": 33, "strongest_line_cm-1": 583, "strongest_line_percent_of_area": 13, "strongest_line_efficiency_1e-9_per_cm_per_sr": 19, "total_efficiency_1e-9_per_cm_per_sr": 140, "lines": [{"frequency_cm-1": 164, "symmetry": "A″", "area_percent_of_strongest": 3, "kinetic_energy_and_motion": "Ga 87%"}, {"frequency_cm-1": 176, "symmetry": "A′", "area_percent_of_strongest": 2, "kinetic_energy_and_motion": "Ga 75%"}, {"frequency_cm-1": 186, "symmetry": "A″", "area_percent_of_strongest": 32, "kinetic_energy_and_motion": "Ga 44%, Al 36%, N 20%"}, {"frequency_cm-1": 197, "symmetry": "A′", "area_percent_of_strongest": 26, "kinetic_energy_and_motion": "Al 43%, Ga 35%, N 22%"}, {"frequency_cm-1": 219, "symmetry": "A′", "area_percent_of_strongest": 4, "kinetic_energy_and_motion": "Al 53%, Ga 24%, N 23%"}, {"frequency_cm-1": 243, "symmetry": "A″", "area_percent_of_strongest": 7, "kinetic_energy_and_motion": "Al 71%, N 29%"}, {"frequency_cm-1": 254, "symmetry": "A′", "area_percent_of_strongest": 3, "kinetic_energy_and_motion": "Ga 75%, Al 17%"}, {"frequency_cm-1": 280, "symmetry": "A″", "area_percent_of_strongest": 2, "kinetic_energy_and_motion": "Al 72%, N 25%"}, {"frequency_cm-1": 295, "symmetry": "A″", "area_percent_of_strongest": "<1", "kinetic_energy_and_motion": "Al 74%, N 24%"}, {"frequency_cm-1": 311, "symmetry": "A′", "area_percent_of_strongest": 7, "kinetic_energy_and_motion": "Al 65%, N 19%, Ga 16%"}, {"frequency_cm-1": 389, "symmetry": "A′", "area_percent_of_strongest": 18, "kinetic_energy_and_motion": "Al 53%, Ga 29%, N 18%"}, {"frequency_cm-1": 438, "symmetry": "A′", "area_percent_of_strongest": 13, "kinetic_energy_and_motion": "Al 67%, N 24%"}, {"frequency_cm-1": 450, "symmetry": "A′", "area_percent_of_strongest": 48, "kinetic_energy_and_motion": "Al 54%, N 25%, Ga 21%"}, {"frequency_cm-1": 453, "symmetry": "A′", "area_percent_of_strongest": 7, "kinetic_energy_and_motion": "Al 71%, N 22%"}, {"frequency_cm-1": 505, "symmetry": "A′", "area_percent_of_strongest": 24, "kinetic_energy_and_motion": "Al 73%, N 20%"}, {"frequency_cm-1": 583, "symmetry": "A″", "area_percent_of_strongest": 100, "kinetic_energy_and_motion": "N 88%; stretches Ga–N"}, {"frequency_cm-1": 602, "symmetry": "A″", "area_percent_of_strongest": 8, "kinetic_energy_and_motion": "N 90%; stretches Ga–N"}, {"frequency_cm-1": 605, "symmetry": "A′", "area_percent_of_strongest": 97, "kinetic_energy_and_motion": "N 60%, Al 39%; stretches Al–N and Ga–N"}, {"frequency_cm-1": 609, "symmetry": "A′", "area_percent_of_strongest": 69, "kinetic_energy_and_motion": "N 78%, Al 19%; stretches Ga–N"}, {"frequency_cm-1": 611, "symmetry": "A′", "area_percent_of_strongest": 33, "kinetic_energy_and_motion": "N 84%; stretches Ga–N"}, {"frequency_cm-1": 643, "symmetry": "A″", "area_percent_of_strongest": 26, "kinetic_energy_and_motion": "N 73%, Al 26%; stretches Al–N"}, {"frequency_cm-1": 650, "symmetry": "A′", "area_percent_of_strongest": 26, "kinetic_energy_and_motion": "N 75%, Al 25%; stretches Al–N"}, {"frequency_cm-1": 654, "symmetry": "A′", "area_percent_of_strongest": 35, "kinetic_energy_and_motion": "N 68%, Al 32%; stretches Al–N"}, {"frequency_cm-1": 658, "symmetry": "A″", "area_percent_of_strongest": 40, "kinetic_energy_and_motion": "N 71%, Al 29%; stretches Al–N"}, {"frequency_cm-1": 661, "symmetry": "A″", "area_percent_of_strongest": 7, "kinetic_energy_and_motion": "N 73%, Al 27%; stretches Al–N"}, {"frequency_cm-1": 668, "symmetry": "A′", "area_percent_of_strongest": 17, "kinetic_energy_and_motion": "N 79%, Al 21%; stretches Al–N"}, {"frequency_cm-1": 678, "symmetry": "A″", "area_percent_of_strongest": 13, "kinetic_energy_and_motion": "N 72%, Al 28%; stretches Al–N"}, {"frequency_cm-1": 679, "symmetry": "A′", "area_percent_of_strongest": 9, "kinetic_energy_and_motion": "N 80%, Al 20%; stretches Al–N"}, {"frequency_cm-1": 724, "symmetry": "A′", "area_percent_of_strongest": 47, "kinetic_energy_and_motion": "N 94%; stretches Ga–N"}, {"frequency_cm-1": 726, "symmetry": "A′", "area_percent_of_strongest": 17, "kinetic_energy_and_motion": "N 97%; stretches Al–N and Ga–N"}, {"frequency_cm-1": 743, "symmetry": "A′", "area_percent_of_strongest": 6, "kinetic_energy_and_motion": "N 86%; stretches Al–N"}, {"frequency_cm-1": 776, "symmetry": "A′", "area_percent_of_strongest": 7, "kinetic_energy_and_motion": "N 80%, Al 18%; stretches Al–N"}, {"frequency_cm-1": 792, "symmetry": "A′", "area_percent_of_strongest": 1, "kinetic_energy_and_motion": "N 75%, Al 24%; stretches Al–N"}], "optical_modes_by_where_symmetry_allows_them": {"Raman and infrared": "22A′ + 11A″"}, "mean_electronic_permittivity": 4.56}, "ground_state": {"method": "r²SCAN", "program": "dft", "energy_above_hull_meV_per_atom": 6, "magnetic_order": "none"}, "notes_on_the_results": {"notes": ["The line at 605 cm⁻¹ is 97% as strong as the strongest, so a small error could make them change places.", "In the vibration at 583 cm⁻¹, with the largest move of an atom taken as 0.1 Å, the first-order changes of length include −0.02 to +0.02 Å for Al–N (1.88 to 1.91 Å long, and changing most at 1.90) and −0.09 to +0.09 Å for Ga–N (1.93 to 1.96 Å long, and changing most at 1.93).", "For the three strongest lines, the sites with at least 15% of the kinetic energy are: N4 (51%) and N6 (35%) in the A″ line at 583 cm⁻¹; N3 (22%) and Al1 (17%) in the A′ line at 605 cm⁻¹; N2 (29%) and N1 (20%) in the A′ line at 609 cm⁻¹. An element's sites are numbered in the structure's order.", "Polar modes are given at their transverse frequencies, with only the Raman area that is scattered within about 15 cm⁻¹ of those. Their longitudinal and oblique waves scatter at other frequencies, up to 871 cm⁻¹, and are left out of the lines, the total and the shares.", "A separate calculation of its harmonic spectrum, by frozen waves, found no imaginary mode at its own wavevectors."]}, "run_times": {"this_property": ["r²SCAN DFPT Γ-point phonons, permittivity and Born charges with their ground state (12 atoms, 81 k-points, further k-points of its own for the field's response): 54 s on 4 vCPUs (Intel Xeon 6975P-C).", "r²SCAN DFPT Raman tensors and χ⁽²⁾ with their ground state (12 atoms, 25 k-points, 128-point k-mesh for the density and further k-points of its own for the field's response): 69 s on 16 vCPUs (Intel Xeon).", "Together these used 22 vCPU-minutes."]}}